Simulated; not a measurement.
{"formula": "TiNb4In", "space_group": "Cmmm", "property": "surface energy and work function", "of": {"face": "(1 1 0)", "termination": "half a plane of In, with Nb at 0.77 Å beneath it as cut"}, "method": {"name": "r²SCAN on a slab", "program": "dft", "known_error": "In our r²SCAN tests on four faces of Fe and Ni, work functions were 0.25 to 1.0 eV too low, and Fe's mean surface energy matched measurement; other magnets' are untested."}, "notes": ["The slab was started in the crystal's magnetic order, and no other was tried at the face.", "The surface stress is rough: in our test on one face of a metal, it went from 0.8 to 1.9 N/m with the mesh and the thickness.", "The moments are sizes, for each element's outermost atoms, however deep those lie. Each is within a sphere whose radius is about 0.4 of its atom's shortest bond, so a change in that bond at the face changes the value by that alone.", "The cut leaves half of one plane on each side, and a face that ends in a whole plane can have very different values.", "The cut breaks 24.0 Nb–Nb (2.88 to 3.36 Å), 16.0 Nb–In (2.98 to 3.22 Å), 8.0 Ti–In (2.87 Å) and 8.0 Ti–Nb (3.36 Å) bonds per nm², for the two new faces together.", "The slab is bare and stoichiometric. A learned potential (PET-OMat) chose its cut and starting positions, from which r²SCAN relaxed it. A reconstruction may have been missed, and no other thickness was tried."], "caution": "The crystal's structure or ground state is in some doubt; see the notes after the results.", "structure": {"cell": {"a": 4.612, "b": 13.853, "c": 3.426}, "sites": [["Ti", "2a", 0, 0, 0], ["Nb", "4i", 0, 0.3239, 0], ["Nb", "4j", 0, 0.162, 0.5], ["In", "2c", 0.5, 0, 0.5]], "relaxed_in": "r²SCAN", "starting_structure": "a calculated one from the Alexandria database", "slab": {"atoms": 72, "thickness_A": 13.1, "surface_cell": {"a": 6.85, "b": 14.6, "gamma": 90.0}}}, "values": {"surface_energy_J_per_m2": 2.17, "work_function_eV": 4.16, "tensile_surface_stress_averaged_over_directions_N_per_m": 2.0, "outer_atoms_move_out_from_slab_middle_A": {"In": -0.01}, "moment_within_spheres_of_topmost_atoms_μB": {"Ti": 0.78}, "their_moment_within_spheres_in_the_crystal_μB": {"Ti": 0.31}}, "ground_state": {"method": "r²SCAN", "program": "dft", "energy_above_hull_meV_per_atom": 1, "magnetic_order": "antiferromagnetic", "kind_of_order_is_decided_in_this_method": false}, "notes_on_the_results": {"notes": ["Another cut of this face gives 2.18 J/m², as the mean of its two sides.", "The remaining notes are on the crystal's structure and ground state.", "The magnetic order is undecided, since the lowest states are too close to rank with confidence. Only some starts reach its moments, and DFT often gives such a metal moments that the real one lacks, so this one's may not be real."]}, "run_times": {"this_property": ["The learned potential PET-OMat, first guess at the structure, which DFT may not use (12 atoms): 16 s on 4 vCPUs (AMD EPYC).", "The learned potential PET-OMat, screening and relaxations of candidate slabs, 3 runs (at most 96 atoms): from 40 s (1 face) to 2.8 min (13 faces) on 16 vCPUs, summing to 4.2 min.", "r²SCAN relaxation in a fixed cell (24 atoms, 49 k-points, spin-polarised, cell with vacuum, 5 steps): 2.1 min on 16 vCPUs (AMD EPYC).", "r²SCAN single point, 2 runs (spin-polarised): 48 s (12 atoms, 10×10×10 k-mesh) and 3.3 min (24 atoms, 100 k-points, cell with vacuum) on 16 vCPUs (AMD EPYC).", "r²SCAN relaxation in a fixed cell, 2 runs (spin-polarised, cell with vacuum, 6 steps): 6.1 min (36 atoms, 30 k-points) and 7.7 min (72 atoms, 18 k-points) on 16 vCPUs (Intel Xeon).", "r²SCAN relaxation in a fixed cell (36 atoms, 20 k-points, spin-polarised, cell with vacuum, 6 steps): 10 s on one H100 GPU.", "r²SCAN single point, 5 runs (spin-polarised): from 1.8 min (12 atoms, 912 k-points) to 13 min (72 atoms, 32 k-points, cell with vacuum) on 16 vCPUs (Intel Xeon), summing to 29 min.", "r²SCAN single point (24 atoms, 480 k-points, spin-polarised): 9 s on one H100 GPU.", "Together these used 14 vCPU-hours and 19 s of an H100.", "These runs were for 4 cuts of its faces together."]}}